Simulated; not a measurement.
{"title": "A matched pair for the selective deposition of Ru: Ru(dmbd)(CO)₃, with BuSH as the inhibitor, on TiN(100) and on Si₃N₄", "precursor": "Ru(dmbd)(CO)₃ [tricarbonyl(2,3-dimethylbutadiene)ruthenium]", "inhibitor": "BuSH [butanethiol]", "co-reactant": "H₂ [hydrogen]", "series": ["Selective deposition: each precursor, after BuSH [butanethiol], on two surfaces. The first is bare TiN(100), and the second is amorphous Si₃N₄ with 4.3 NH₂ and 4.3 NH per nm²", "Selective deposition: Ru(dmbd)(CO)₃ [tricarbonyl(2,3-dimethylbutadiene)ruthenium], after each inhibitor, on two surfaces. The first is bare TiN(100), and the second is amorphous Si₃N₄ with 4.3 NH₂ and 4.3 NH per nm²"], "method": "Plane-wave PAW DFT, on periodic slabs. Learned potentials quenched any glass and proposed the poses and paths, and r²SCAN+rVV10 refined the lowest, so it gives the structures, bond lengths and charges. The other functionals' energies are single points on those structures, with hybrids only where the slab has a gap. A lower pose or path may exist, and only a few sorts of first reaction were searched. On a layer those were up to three sorts at what is left of the surface, and one attack on the inhibitor.", "known_errors": "Such calculations failed our test of whether they predict a measured selectivity. A kinetic rule, which we fixed beforehand, turned their energies into a call of growth on one surface, on the other, or with no selectivity. It was right for 22 of 50 published cases (44%), where always saying “no selectivity” is right for 25. Of the 25 selective cases it got 6 and had 3 backwards, and it called 9 of the other 25 selective. Where all the functionals agreed it was right for 19 of 38. On 24 further cases it got 11, as does that same guess. This tests the slabs, the energies and that rule together, and says nothing of any one energy's accuracy. The simpler comparisons of rates that are given here weren't tested themselves, and neither they nor the methods' agreement should be read as a forecast of whether or where a film grows. Each surface is one small, ideal patch, which is taken to stay as it is. A rate is that of the most reactive site that was found, however scarce, so a face with few such sites can seem as reactive as one with many. Steps, grain boundaries, dirt, later reactions, the precursor's decomposition in the gas and the growth of nuclei are left out, so a ratio of first steps' rates isn't a film's selectivity. This method's transition states missed our check against measurements: r²SCAN+rVV10 put 18 of 19, mostly of small molecules on silicon and metals, lower against the gas than experiments do, and was off by 0.38 eV on average (76% of their mean size, or 3.7 decades in a rate at 250 °C), and rev-vdW-DF2 by 0.30 eV (59%). A second check judged r²SCAN+rVV10's mean errors by pass marks that we fixed beforehand. Its measurements are mostly of small molecules, and its desorptions mostly of weakly bound ones, near 200 K. The 55 free-energy barriers to desorption from metals were 22% off, mostly too high, which passes, but is no better than guessing one value for all (rev-vdW-DF2 was 30% off, mostly too low, and misses). Without Au and Ag r²SCAN+rVV10's error is 32%, which would miss. The 31 on bare oxides and graphite were 18% off, which passes (rev-vdW-DF2 was 29% off, and misses). The 20 prefactors of desorption were 1.5 decades off, mostly too high, which only just passes, but is no better than guessing one value for all. The 16 free-energy barriers to a first reaction on metals were 26% off, mostly too low, which misses (rev-vdW-DF2 was 26% off, mostly too low, and misses). The 14 free-energy barriers to a layer's decomposition on metals were 51% off, mostly too high, which misses, and is no better than guessing one value for all (rev-vdW-DF2 was 50% off, and misses). The worst was four times too high, in a perfect layer that left its fragments no free site, and 3 more layers gave no value. The 10 chances that a precursor reacts at a collision were 4.2 decades off, too high in 8, which misses, and is no better than guessing one value for all (rev-vdW-DF2 was 4.0 decades off, too high in 8, and misses). About half of those references are our estimates from the dose that saturates a face, whereas the calculation is for its best site. The 12 chances that H₂ or CH₄ reacts at a collision with a metal were 1.6 decades off, too high in 12, which passes (rev-vdW-DF2 was 1.0 decades off, too high in 10, and passes). The 43 full layers' densities were 27% off, which misses. On metals the outcome was right for 42 of 43 molecules that react on heating, and 18 of 27 that leave whole, which misses. Another 5 of its slowest cases hadn't ended. No rate was checked for a precursor of Mo, Ru or Hf, on a native oxide, or for any precursor on a layer. The Si₃N₄ slab isn't in its lowest form. The values here count from the slab as it was prepared, unless they say otherwise.", "definitions": "Energies are electronic ones, in eV, with no zero-point term. A binding energy, a top and a reaction energy count from the surface and the molecule apart, and are negative where they lie lower. A reaction's top is its highest saddle, or what stands in for one, and its products may lie higher still. Its barrier is that top above the whole molecule's bound state, as it's given. No barrier was searched between that state and the gas or a path's start, so the desorption barrier is taken as the binding's size. A reaction's values are those of the site where its path was followed, and its product may lie lower at another. A table of the fastest reaction's rates takes each method's own fastest at each temperature. But on a layer each reaction's way in from the gas was followed too, and gives the top where it's the harder step. A layer's loss counts from the intact layer, with any co-reactant apart. It's that of one of the better-held molecules, so a weaker one may go sooner, and the last ones later. A method that has no value for it is given r²SCAN+rVV10's in the fates. Those and the uptakes are a freshly dosed layer's, before any co-reactant. A star marks what is bound to the surface, and ·H a molecule or ligand that has taken up a hydrogen.", "rates": {"about": "Rates are by transition-state theory, from each named method's energies on r²SCAN+rVV10's structures, with a value for each temperature. The spread is the range of the methods' logarithms. rev-vdW-DF2 and optB88-vdW are close kin, so their agreement shows little. Gases are ideal, with their translation, rigid rotation, symmetry number and spin. Calculated vibrations are r²SCAN+rVV10's harmonic ones, of the whole molecule and of the surface's light atoms that it engages. A small imaginary one counts as real, and any under 50 cm⁻¹ is raised to that. Estimated vibrations come from a rule of ours, which turns a gas's rigid motions into soft vibrations and is fitted to calculated ones, so their prefactors are only typical ones. On 919 calculated states, most of them outside that fit, it misses the free energy's thermal part by 12% on average (about 13-fold in a rate at 280 °C), and by far more with bulky ligands, so it's shifted to match a like calculated state where there is one. For a bulky precursor that is bonded or reacting on an insulator's layer, that shift instead comes from fits of ours to how tightly its structure is held, made on about 4,000 calculated states. With each face left out in turn, they miss those states' thermal part by 5% on average (about threefold in a rate at 250 °C). They're less sure in the most crowded states, and at a top that is no saddle. On a conductor's layer the same fits are used, and are less sure, since they were made on insulators. They're corrected there by half of their mean miss on the clean face, for that precursor or else for others. Every site is taken to cover 0.2 nm², to match the calculated one, to ignore its neighbours and to trap each molecule that strikes it while it's empty. Desorption follows from that by detailed balance. “At once” marks a constant over kT/h, about 10¹³ s⁻¹, where this theory fails and no spread is given. A reaction's rate is how fast an unreacted site is converted for good, if that were its only reaction. A product can fall back until its by-product leaves, or until a further step uses it up, which is assumed to take a second. Only the time that a site spends unreacted is counted, so a rate can exceed that step's. A layer's group that leaves as a molecule counts as lost only once it's in the gas. An H atom that splits off an arriving molecule on a metal is assumed not to return. The rate includes the wait for a molecule, so it can't exceed the collisions, and methods that all reach that limit may still differ on the barrier. Tunnelling, other conformers and a weakly bound molecule's free gliding are left out, so the spread isn't the whole error. These are single steps on an ideal face, and not rates of growth.", "celsius": [150, 250, 350], "pressures_Pa": {"precursor": 10, "inhibitor": 100, "co-reactant": 100}}, "surfaces": {"TiN(100)": {"is": "bare TiN(100)", "work_function_eV": {"r²SCAN+rVV10": 2.79}}, "Si₃N₄": {"is": "amorphous Si₃N₄ with 4.3 NH₂ and 4.3 NH per nm²", "note": "This is one patch of 1.2 nm² of one glass, whose sites differ from each other and from other patches'. Its top has tetrahedra that share an edge, which may be unusually reactive.", "slab's_band_edges_from_the_vacuum_eV": {"r²SCAN+rVV10": {"highest_filled": -4.53, "lowest_empty": -0.76}, "HSE06-D3(BJ)": {"highest_filled": -5.15, "lowest_empty": -0.75}}}}, "precursor_on_the_clean_surfaces": {"TiN(100)": {"cell": "1.16 nm², 104 atoms before the gas, 3×3 k-points and 540 eV", "whole_molecule": {"held_by": "3 bonds between its O and the face's Ti and 4 bonds between its C and the face's Ti", "shortest_distances_Å": {"its O to the face's Ti": 2.14, "its C to the face's Ti": 2.27}, "its_most_stretched_bond": "C–O, by 6%", "bader_charge_of_the_bound_molecule_e": -1.29, "binding_energy_eV": {"r²SCAN+rVV10": -1.79, "rev-vdW-DF2": -1.26, "optB88-vdW": -1.52, "spread": "0.53 eV (30%)"}, "vibrations": "calculated", "desorption": {"log10_prefactor_per_second_at_250_C": 20.4, "log10_rate_constant_per_second": {"r²SCAN+rVV10": [-0.4, 3.6, 6.3], "rev-vdW-DF2": [5.9, 8.7, 10.6], "optB88-vdW": [2.8, 6.2, 8.5], "spread": [6.3, 5.1, 4.3]}}}, "fastest_reaction_by_r²SCAN+rVV10_at_250_C": {"equation": "Ru(dmbd)(CO)₃ → Ru(CO)₃* + dmbd*", "doubts": ["Some of these results are doubtful; see the notes after them."], "sort": "scission of its Ru–dmbd bond", "lengths_at_its_top_Å": {"Ru–C, parting": 4.35}, "bader_charge_of_the_gas's_atoms_at_its_end_e": -1.04, "vibrations": "calculated and estimated", "log10_prefactor_per_second_at_250_C": 13.1, "notes_on_the_results": {"doubts": ["A constrained structure stands in for its transition state, so its rate is rough.", "On its path the molecule comes near its periodic image, so the values include that contact."]}}, "other_reactions": [{"equation": "Ru(dmbd)(CO)₃ → RuC₉H₁₀O₃*, with new covalent bonds", "notes_on_the_results": {"doubts": ["At 250 °C its product mostly falls back."]}}, {"equation": "Ru(dmbd)(CO)₃ → Ru(dmbd)(CO)₂* + CO*", "doubts": ["Some of these results are doubtful; see the notes after them."], "notes_on_the_results": {"doubts": ["At 250 °C its product mostly falls back.", "Its reaction energy is that of a lower form of the product, to which no way was calculated."]}}]}, "Si₃N₄": {"cell": "1.16 nm², 105 atoms before the gas, 1×1 k-points and 540 eV", "doubts": ["Some of these results are doubtful; see the notes after them."], "whole_molecule": {"held_by": "no bond or hydrogen bond, going by distances", "shortest_distances_Å": {"its C to the face's H": 2.4}, "bader_charge_of_the_bound_molecule_e": -0.02, "binding_energy_eV": {"r²SCAN+rVV10": -0.78, "rev-vdW-DF2": -0.67, "optB88-vdW": -0.92, "HSE06-D3(BJ)": -0.88, "ωB97M-V": -0.84, "spread": "0.25 eV (32%)"}, "vibrations": "calculated", "desorption": {"log10_rate_constant_per_second": {"r²SCAN+rVV10": [9.8, 11.4, 12.4], "rev-vdW-DF2": [11.2, 12.5, "at once"], "optB88-vdW": [8.2, 10.1, 11.3], "HSE06-D3(BJ)": [8.6, 10.4, 11.6], "ωB97M-V": [9.1, 10.8, 11.9], "spread": [3.0, 2.4, null]}}}, "fastest_reaction_by_r²SCAN+rVV10_at_250_C": {"equation": "Ru(dmbd)(CO)₃ → Ru(dmbd)(CO)₂* + CO", "sort": "loss of its CO to the gas", "lengths_at_its_top_Å": {"Ru–C, parting": 1.86, "Ru–N, forming": 2.95}, "reaction_energy_with_the_by_product_in_the_gas_eV": {"r²SCAN+rVV10": 0.2, "rev-vdW-DF2": 0.27, "optB88-vdW": 0.02, "HSE06-D3(BJ)": 0.03, "ωB97M-V": -0.07, "spread": "0.34 eV (170%)"}, "desorption_barrier_of_the_by_product_eV": {"r²SCAN+rVV10": 0.16, "rev-vdW-DF2": 0.13, "optB88-vdW": 0.21, "HSE06-D3(BJ)": 0.18, "ωB97M-V": 0.16, "spread": "0.08 eV (50%)"}, "vibrations": "calculated", "log10_prefactor_per_second_at_250_C": 13.6}, "other_reactions": [{"equation": "Ru(dmbd)(CO)₃ → RuC₉H₁₀O₃(NH₂)*, with what it took from the face in brackets"}, {"equation": "N–H* + Ru(dmbd)(CO)₃ → N–Ru(CO)₃(dmbd·H)*", "notes_on_the_results": {"doubts": ["At 250 °C its product mostly falls back.", "A path with a saddle 0.88 eV lower was passed over, for its poorer product or its other stages."]}}], "notes_on_the_results": {"doubts": ["D3's coefficients for Ru switch near these structures, by a step of about 0.09 eV for each such atom, so HSE06-D3(BJ)'s values are less sure."]}}}, "inhibitor_on_the_clean_surfaces": {"TiN(100)": {"cell": "1.16 nm², 104 atoms before the gas, 3×3 k-points and 510 eV", "whole_molecule": {"held_by": "1 bond between its S and the face's Ti", "shortest_distances_Å": {"its S to the face's Ti": 2.68}, "bader_charge_of_the_bound_molecule_e": -0.04, "binding_energy_eV": {"rev-vdW-DF2": -0.93, "optB88-vdW": -1.07}, "vibrations": "calculated", "desorption": {"log10_prefactor_per_second_at_250_C": 17.6, "log10_rate_constant_per_second": {"r²SCAN+rVV10": [6.0, 8.3, 9.8], "rev-vdW-DF2": [7.6, 9.6, 10.8], "optB88-vdW": [5.9, 8.2]}}}, "fastest_reaction_by_r²SCAN+rVV10_at_250_C": {"equation": "BuSH → SBu* + H*, by S–H scission, with the H going to the face's N", "doubts": ["Some of these results are doubtful; see the notes after them."], "sort": "scission of its S–H bond at the face's N", "lengths_at_its_top_Å": {"S–H, parting": 1.55, "H–N, forming": 1.45}, "bader_charge_of_the_gas's_atoms_at_its_end_e": -0.27, "vibrations": "calculated and estimated", "notes_on_the_results": {"doubts": ["By r²SCAN+rVV10 at 250 °C its H could return within a second, so its rate holds only if that H is carried off."]}}, "other_reactions": [{"equation": "BuSH → SBu* + H*, by S–H scission, on the face's metal atoms"}, {"equation": "BuSH → SH* + C₄H₉*"}]}, "Si₃N₄": {"cell": "1.16 nm², 105 atoms before the gas, 1×1 k-points and 510 eV", "whole_molecule": {"held_by": "1 hydrogen bond between its H and the face's N and 1 hydrogen bond between its S and the face's H", "shortest_distances_Å": {"its H to the face's N": 2.03, "its S to the face's H": 2.5}, "bader_charge_of_the_bound_molecule_e": -0.04, "binding_energy_eV": {"r²SCAN+rVV10": -0.77, "rev-vdW-DF2": -0.71, "optB88-vdW": -0.87, "HSE06-D3(BJ)": -0.88, "ωB97M-V": -0.77, "spread": "0.17 eV (22%)"}, "vibrations": "calculated", "desorption": {"log10_prefactor_per_second_at_250_C": 17.4, "log10_rate_constant_per_second": {"r²SCAN+rVV10": [9.4, 11.9], "rev-vdW-DF2": [10.1, 11.5, 12.4], "optB88-vdW": [8.2, 9.9, 11.1], "HSE06-D3(BJ)": [8.0, 9.8, 11.0], "ωB97M-V": [9.4, 11.9]}}}, "fastest_reaction_by_r²SCAN+rVV10_at_250_C": {"equation": "NH₂* + BuSH → SBu* + NH₃", "sort": "condensation of its S–H with the face's N–H group", "lengths_at_its_top_Å": {"S–H, parting": 2.42, "H–N, forming": 1.02, "Si–S, forming": 2.84}, "reaction_energy_with_the_by_product_in_the_gas_eV": {"r²SCAN+rVV10": -0.19, "rev-vdW-DF2": -0.22, "optB88-vdW": -0.29, "HSE06-D3(BJ)": -0.34, "ωB97M-V": -0.2, "spread": "0.15 eV (79%)"}, "the_same_with_the_product_settled_to_a_lower_form_which_the_rates_do_not_use_eV": {"r²SCAN+rVV10": -0.32, "rev-vdW-DF2": -0.33, "optB88-vdW": -0.42, "HSE06-D3(BJ)": -0.46, "ωB97M-V": -0.36, "spread": "0.14 eV (44%)"}, "desorption_barrier_of_the_by_product_eV": {"r²SCAN+rVV10": 0.54, "rev-vdW-DF2": 0.51, "optB88-vdW": 0.57, "HSE06-D3(BJ)": 0.56, "ωB97M-V": 0.55, "spread": "0.06 eV (11%)"}, "vibrations": "calculated", "log10_prefactor_per_second_at_250_C": 11.6}, "other_reactions": [{"equation": "BuSH → SBu* + H*, by S–H scission, opening one of the face's Si–N bonds", "notes_on_the_results": {"doubts": ["At 250 °C its product mostly falls back."]}}]}}, "inhibitor_layers": {"TiN(100)": {"form": "a layer of C₄H₉S from BuSH, held by S–Ti bonds (BuSH → C₄H₉S* + ½ H₂)", "doubts": ["Some of these results are doubtful; see the notes after them."], "molecules_in_the_cell": 10, "molecules_per_nm2": 5.6, "height_Å": 7.6, "bonds_to_the_face": {"S–Ti": {"for_each_molecule": 1.8, "mean_Å": 2.59}}, "share_of_the_face_hidden_from_above": 1.0, "widest_opening_from_above_Å": 0.1, "widest_opening_with_one_missing_Å": 0.3, "energy_of_adding_the_first_eV": {"r²SCAN+rVV10": -1.57, "rev-vdW-DF2": -1.33, "optB88-vdW": -1.49, "spread": "0.24 eV (15%)"}, "loss_by_heat": {"equation": "C₄H₉S* → C₄H₉* + S*", "doubts": ["Like thiolates on this face pass their alkyl to a neighbour's S, over far lower tops. No such path was calculated here, so the layer may go sooner than this.", "Some of these results are doubtful; see the notes after them."], "reaction_energy_eV": {"r²SCAN+rVV10": 2.25, "rev-vdW-DF2": 2.47, "optB88-vdW": 2.38, "spread": "0.22 eV (10%)"}, "vibrations": "calculated and estimated", "notes_on_the_results": {"doubts": ["By r²SCAN+rVV10 at 250 °C its product mostly falls back, so its rate of crossing is an upper limit on its decomposing by this path.", "A stretch of its way has no located saddle, and a higher one may lie there.", "In C₄H₉S* → C₄H₉* + S* nothing was followed to the gas. Its products lie where the path ended, which may be far above their lowest places. So the molecule may decompose nearly as fast as it crosses that top.", "The layer is crowded, in that its weakest molecule gains up to 0.6 eV less than a lone one in r²SCAN+rVV10. Any one molecule's loss can relieve that, so a fast loss may only thin the layer."]}}, "loss_by_H₂": {"equation": "C₄H₉S* + H₂ → BuSH + H* (one of its paths)", "doubts": ["Some of these results are doubtful; see the notes after them."], "vibrations": "calculated", "notes_on_the_results": {"doubts": ["A stretch of its way has no located saddle, and a higher one may lie there.", "This is of H₂'s binding. No bound state of the whole molecule was found.", "The layer is crowded, in that its weakest molecule gains up to 0.6 eV less than a lone one in r²SCAN+rVV10. Any one molecule's loss can relieve that, so a fast loss may only thin the layer."]}}, "notes_on_the_results": {"doubts": ["The program warned of the cell with 8 molecules (density in vacuum).", "The program warned of the cell with 10 molecules (density in vacuum).", "The program warned of the cell with 11 molecules (density in vacuum)."]}}, "Si₃N₄": {"height_Å": 4.0, "bonds_to_the_face": {"S–Si": {"for_each_molecule": 1.0, "mean_Å": 2.16}}, "share_of_the_face_hidden_from_above": 0.75, "widest_opening_with_one_missing_Å": 5.9, "face's_protons_left_in_the_cell": {"N–H": 9}, "energy_of_adding_the_first_eV": {"r²SCAN+rVV10": -0.42, "rev-vdW-DF2": -0.42, "optB88-vdW": -0.54, "HSE06-D3(BJ)": -0.61, "ωB97M-V": -0.45, "spread": "0.19 eV (45%)"}, "notes_on_the_results": {"doubts": ["By r²SCAN+rVV10 this form wouldn't be taken up in 100 s at 100 Pa and then stay for a second, between 100 and 300 °C, so the layer may not form."]}}}, "precursor_on_a_full_layer": {"TiN(100)": {"not_searched": ["The clean face's reaction Ru(dmbd)(CO)₃ → RuC₉H₁₀O₃*, with new covalent bonds wasn't searched here."], "whole_molecule": {"held_by": "no bond or hydrogen bond, going by distances", "shortest_distances_Å": {"its H to an inhibitor's H": 2.2}, "height_of_its_Ru_above_the_undisturbed_layer's_highest_heavy_atom_Å": 4.0, "bader_charge_of_the_bound_molecule_e": -0.01, "binding_energy_eV": {"r²SCAN+rVV10": -0.45, "rev-vdW-DF2": -0.4, "optB88-vdW": -0.62, "spread": "0.22 eV (49%)"}, "vibrations": "estimated", "desorption": {"log10_rate_constant_per_second": {"r²SCAN+rVV10": ["at once", "at once", "at once"], "rev-vdW-DF2": ["at once", "at once", "at once"], "optB88-vdW": [12.4, "at once", "at once"]}}}, "notes_on_the_results": {"doubts": ["The search met a form of the layer that lies 0.61 eV below the one that it was given, and its energies count from that."]}}, "Si₃N₄": "It wasn't calculated, since this layer isn't shown to stay at any of these temperatures, by any of the methods."}, "precursor_on_a_layer_with_one_molecule_missing": {"TiN(100)": {"not_searched": ["The clean face's reaction Ru(dmbd)(CO)₃ → RuC₉H₁₀O₃*, with new covalent bonds wasn't searched here."], "whole_molecule": {"held_by": "no bond or hydrogen bond, going by distances", "shortest_distances_Å": {"its O to an inhibitor's H": 2.46}, "height_of_its_Ru_above_the_undisturbed_layer's_highest_heavy_atom_Å": 2.1, "bader_charge_of_the_bound_molecule_e": -0.01, "binding_energy_eV": {"r²SCAN+rVV10": -0.49, "rev-vdW-DF2": -0.39, "optB88-vdW": -0.64, "spread": "0.25 eV (51%)"}, "vibrations": "estimated", "desorption": {"log10_rate_constant_per_second": {"r²SCAN+rVV10": ["at once", "at once", "at once"], "rev-vdW-DF2": ["at once", "at once", "at once"], "optB88-vdW": ["at once", "at once"]}}}, "notes_on_the_results": {"doubts": ["The search met a form of the layer that lies 0.19 eV below the one that it was given, and its energies count from that."]}}, "Si₃N₄": "It wasn't calculated, since this layer isn't shown to stay at any of these temperatures, by any of the methods."}, "comparison": {"about": "These are calculated steps on ideal slabs, and no forecast of whether or where a film grows, even where the methods agree. A rule that we built on such steps called 22 of 50 published cases of selective deposition rightly (44%), where always saying “no selectivity” gets 25. What follows comes from the same states as the rates above. The precursor's uptake is how often an empty site gains it for at least a second. Where the bound molecule stays that long, every collision is assumed to count, less any that a calculated saddle before that state turns back. Otherwise it's the collisions times the chance of its likeliest reaction that leaves its central atom there. It has a range where a product can fall back or carry that atom off, or where the whole molecule, if it ignored its neighbours, would fill most sites but leaves within a second, as the further step that uses that state up takes a second or no time. Where r²SCAN+rVV10 has a by-product leave within that second, its calculated exit is the further step, and gives no range. By our own criterion the inhibitor stays where a lone molecule takes the layer's form within 100 s at 100 Pa, and then can't return to the gas within a second. A form that loses an H to a metal, or an acidic one to a bare metallic nitride's N or a metal's adsorbed O (whose hop to the metal is assumed), stays instead unless it's over 0.2 eV uphill in free energy, with that H adsorbed or gone as H₂ at 0.1 Pa, and always where we lack the H's energy. The layer is then taken to be complete, unless heat removes one of its molecules, or takes one over the top of a scission on a metal (other than a β hydrogen's), within a second, which may only thin it, and the precursor then has no rate. Nor has it where a form that wouldn't last crosses such a top, or loses one of two fragments other than H, sooner than it returns to the gas. Otherwise, where no form stays the surface is taken to be clean, though a few molecules may still break there, and where only another form does, whose layer wasn't calculated, the precursor has no rate. A layer is full by our own cut-off on what a further molecule gains, and a missing molecule's site is as it was before the inhibitor came. Further bonds, cross-links and reactions of a molecule's leftover ligands are left out, and only a few sorts of loss were searched. A form that has given off a by-product is assumed not to return, though on a hydroxylated oxide it might, by taking a neighbouring OH's proton.", "the_inhibitor's_fate": {"TiN(100)": {"note": "These leave out a possible way of decomposing, which wasn't searched.", "r²SCAN+rVV10": ["stays", "stays", "stays"], "rev-vdW-DF2": ["stays", "stays", "stays"], "optB88-vdW": ["stays", "stays", "stays"]}, "Si₃N₄": {"r²SCAN+rVV10": ["reacts too slowly to stay", "reacts too slowly to stay", "reacts too slowly to stay"], "rev-vdW-DF2": ["reacts too slowly to stay", "reacts too slowly to stay", "reacts too slowly to stay"], "optB88-vdW": ["reacts too slowly to stay", "reacts too slowly to stay", "reacts too slowly to stay"], "HSE06-D3(BJ)": ["reacts too slowly to stay", "reacts too slowly to stay", "reacts too slowly to stay"], "ωB97M-V": ["reacts too slowly to stay", "reacts too slowly to stay", "reacts too slowly to stay"]}}, "log10_of_the_precursor's_uptake_on_TiN(100)_over_that_on_Si₃N₄": {"without the inhibitor": {"rev-vdW-DF2": ["15.7 to 17.1", "12.1 to 13.4", "9.7 to 10.9"], "optB88-vdW": [14.2, 12.3, 10.6]}}, "at_250_C": {"the inhibitor": "By r²SCAN+rVV10, on TiN(100) the inhibitor stays, and on Si₃N₄ it reacts too slowly to stay. On TiN(100) the layer's form lasts only if the H that it loses is carried off. On TiN(100) the layer may decompose far sooner than calculated, by a scission that wasn't searched. On Si₃N₄ the inhibitor would react in about 10^4.7 s, so a longer dose or a slightly lower barrier would leave some of it.", "without the inhibitor": "By r²SCAN+rVV10, on TiN(100) the precursor is taken up by reacting (Ru(dmbd)(CO)₃ → Ru(CO)₃* + dmbd*), at very roughly 10^4 s⁻¹. On TiN(100) the top is no saddle, so the rate is rough. On Si₃N₄ the precursor is taken up by reacting (Ru(dmbd)(CO)₃ → Ru(dmbd)(CO)₂* + CO), at under 10^-10 s⁻¹. Its calculated uptake is at least tenfold faster on TiN(100) by all 3 methods."}}, "run_times": {"about": "Measured hours of all the calculations that this pair draws on, most of which other records share. A card is a GPU.", "programs": ["dft", "dft", "PET-MAD-S 1.6.0", "simple-dftd3 1.7"], "r²SCAN+rVV10": {"core_hours": 2387.56, "card_hours": 0.53}, "rev-vdW-DF2": {"core_hours": 190.4}, "optB88-vdW": {"core_hours": 225.77}, "HSE06-D3(BJ)": {"core_hours": 0.24, "card_hours": 0.14}, "ωB97M-V": {"core_hours": 0.69, "card_hours": 0.27}, "searches, and other runs": {"core_hours": 1139.52, "card_hours": 0.29}}}